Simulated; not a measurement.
{"guest": "Sn", "face": "Pt(111)", "about": "Sn in place of Pt, from the face inwards. That bears on whether it gathers at the face of a growing film of Pt, or is buried in it.", "method": "Plane-wave PAW DFT in VASP 6.6.1, with its usual datasets at 450 eV. rev-vdW-DF2 made the structures, from the proposals of the learned potential PET-MAD. RPBE, BEEF-vdW and r²SCAN+rVV10 are single points on those, with all lengths scaled to each one's own lattice. The face is an ideal one, in a small cell with no other defect, and energies are electronic unless they say otherwise. The slab is Pt42, 11.4 Å thick with its lowest 14 atoms held, in a cell of 0.47 nm² by 24.9 Å. Its k-mesh is 3×3 for structures and 5×5 for energies, which are extrapolated from a Gaussian smearing of 0.2 eV, and have a dipole correction. The slab's runs have no spin, and each state was tested for a magnet from one start in rev-vdW-DF2. Against rev-vdW-DF2's, lengths are +1.0% in RPBE, +1.1% in BEEF-vdW, -0.4% in r²SCAN+rVV10. The guest is counted from solid α-Sn, and the atom that it replaces from solid Pt.", "search": "One Pt atom was replaced in each of 3 of its planes. At each site, PET-MAD relaxed 32 starts up to 1.5 Å off the site, and DFT the lowest one or two that stayed within 2.4 Å of it and left the other atoms on theirs. Any structure in which whole planes of the film had slid was set aside, even if lower, since these values are for the unfaulted film. The guest may be lower between the atoms, on top of the face, or where a neighbour has filled the site, none of which is sought here, and nor is any barrier.", "known_errors": ["Our check against measurements, mostly quoted ones, had only lone atoms in pure metals, with no halogen and only two on a lattice site. It added the interstitials' zero-point energies. For the deepest H's energy against the enthalpy of solution in the bulk, in 14 cases (H), rev-vdW-DF2 was off by a mean 0.11 eV (24% of their mean size), and by 21% in the changes between them, which met our mark. The first figure is 42% in RPBE, 52% in BEEF-vdW and 23% in r²SCAN+rVV10. For the face's state against the deepest, beside the enthalpy of segregation, in 15 cases (C, S, Si and H), rev-vdW-DF2 was off by a mean 0.29 eV (23% of their mean size), and by 56% in the changes between them, which missed our mark. The first figure is 25% in RPBE, 25% in BEEF-vdW and 30% in r²SCAN+rVV10. Those on a lattice site were off by 0.70 eV (50%) and 0.75 eV (79%), against measurements that we had marked beforehand as weak.", "In random samples, the differences between a case's states and tops moved by a mean 0.01 eV (1% of their mean size) and at most 0.10 eV, in 174 cases, with two more k-points each way in rev-vdW-DF2. Lone atoms' formation energies then moved by a mean 0.01 eV (1% of their mean size) and at most 0.14 eV, in 171 cases. The Bader charges' grid wasn't tested.", "Our DFT code, a second code with its own datasets, differed on the energies between states and tops by a mean 0.02 eV (1% of their mean size) and at most 0.14 eV, in 122 cases, and in r²SCAN+rVV10 by a mean 0.02 eV (1% of their mean size) and at most 0.15 eV, in 122 cases. It didn't repeat the formation energies.", "On lattice sites, a larger slab moved those differences in rev-vdW-DF2 by a mean 0.11 eV (13% of their mean size) and at most 0.53 eV, in 18 cases, and the formation energies by a mean 0.09 eV (5% of their mean size) and at most 0.59 eV, in 20 cases.", "Between the atoms, a larger slab moved those differences in rev-vdW-DF2 by a mean 0.08 eV (4% of their mean size) and at most 0.37 eV, in 9 cases, and the formation energies by a mean 0.05 eV (4% of their mean size) and at most 0.20 eV, in 9 cases.", "With three times the starts, on the same potential, 1 of 119 states and 1 of 15 tops were new or over 0.05 eV lower."], "sites": [{"site_under_the_outermost_atoms_Å": 0.0, "the_guest_lies": "in the site", "formation_energy_eV": {"rev-vdW-DF2": -2.17, "RPBE": -1.94, "BEEF-vdW": -2.05, "r²SCAN+rVV10": -2.3, "range": "0.36 eV, 17% of their mean size", "signs": "agree"}, "energy_over_that_at_4.6_Å_eV": {"rev-vdW-DF2": -0.89, "RPBE": -0.7, "BEEF-vdW": -0.68, "r²SCAN+rVV10": -0.8, "range": "0.21 eV, 27% of their mean size", "signs": "agree"}, "in_rev-vdW-DF2": {"move_off_the_site_Å": 0.27, "height_over_the_clean_face's_outermost_atoms_Å": 0.27, "nearest_neighbours_Å": {"Pt": [2.82, 2.82, 2.82, 2.83, 2.83, 2.83, 2.99, 2.99, 2.99]}, "bader_charge_e": 0.93, "largest_move_of_a_film_atom_Å": 0.04, "it_and_its_neighbours_Å": "Sn 0.00 0.00 0.27; Pt 2.12 -1.85 0.01; Pt -2.66 -0.91 0.01; Pt 0.54 2.76 0.01; Pt -0.56 -2.76 0.01; Pt 2.67 0.90 0.01; Pt -2.12 1.86 0.01; Pt 0.52 -1.51 -2.26; Pt 1.05 1.21 -2.26; Pt -1.57 0.30 -2.26"}}, {"site_under_the_outermost_atoms_Å": 2.3, "the_guest_lies": "in the site", "formation_energy_eV": {"rev-vdW-DF2": -1.55, "RPBE": -1.5, "BEEF-vdW": -1.6, "r²SCAN+rVV10": -1.78, "range": "0.28 eV, 17% of their mean size", "signs": "agree"}, "energy_over_that_at_4.6_Å_eV": {"rev-vdW-DF2": -0.28, "RPBE": -0.26, "BEEF-vdW": -0.23, "r²SCAN+rVV10": -0.28, "range": "0.05 eV, 19% of their mean size", "signs": "agree"}, "in_rev-vdW-DF2": {"move_off_the_site_Å": 0.16, "height_over_the_clean_face's_outermost_atoms_Å": -2.15, "nearest_neighbours_Å": {"Pt": [2.77, 2.77, 2.77, 2.79, 2.79, 2.79, 2.81, 2.81, 2.81, 2.9, 2.9, 2.9]}, "bader_charge_e": 1.23, "largest_move_of_a_film_atom_Å": 0.1, "it_and_its_neighbours_Å": "Sn 0.00 0.00 -2.15; Pt -0.53 1.54 0.10; Pt 1.59 -0.31 0.10; Pt -1.07 -1.23 0.10; Pt -2.64 -0.89 -2.29; Pt 0.55 2.73 -2.29; Pt 2.09 -1.84 -2.29; Pt 2.66 0.88 -2.29; Pt -2.10 1.86 -2.29; Pt -0.57 -2.75 -2.29; Pt 0.52 -1.52 -4.56; Pt -1.57 0.31 -4.56; Pt 1.06 1.21 -4.56"}}, {"site_under_the_outermost_atoms_Å": 4.6, "the_guest_lies": "in the site", "formation_energy_eV": {"rev-vdW-DF2": -1.27, "RPBE": -1.24, "BEEF-vdW": -1.37, "r²SCAN+rVV10": -1.5, "range": "0.26 eV, 19% of their mean size", "signs": "agree"}, "in_rev-vdW-DF2": {"move_off_the_site_Å": 0.06, "height_over_the_clean_face's_outermost_atoms_Å": -4.52, "nearest_neighbours_Å": {"Pt": [2.79, 2.79, 2.79, 2.8, 2.8, 2.8, 2.8, 2.8, 2.8, 2.82, 2.82, 2.82]}, "bader_charge_e": 1.2, "largest_move_of_a_film_atom_Å": 0.08, "it_and_its_neighbours_Å": "Sn 0.00 0.00 -4.52; Pt 1.60 -0.31 -2.26; Pt -1.07 -1.23 -2.26; Pt -0.53 1.54 -2.26; Pt -0.55 -2.74 -4.55; Pt -2.10 1.85 -4.55; Pt 2.65 0.90 -4.55; Pt -2.65 -0.90 -4.55; Pt 0.55 2.74 -4.55; Pt 2.10 -1.85 -4.55; Pt -1.58 0.31 -6.84; Pt 0.52 -1.52 -6.84; Pt 1.06 1.22 -6.84"}}], "run_times": ["rev-vdW-DF2 single points on a crystal at several volumes in VASP, 2 runs (1 to 2 atoms): 353 to 444 s each on 16 vCPUs (AMD EPYC, Intel Xeon).", "RPBE single points on a crystal at several volumes in VASP, 2 runs (1 to 2 atoms): 21 to 39 s each on 16 vCPUs (AMD EPYC, Intel Xeon).", "BEEF-vdW single points on a crystal at several volumes in VASP, 2 runs (1 to 2 atoms): 406 to 467 s each on 16 vCPUs (AMD EPYC, Intel Xeon).", "r²SCAN+rVV10 single points on a crystal at several volumes in VASP, 2 runs (1 to 2 atoms): 132 to 303 s each on 16 vCPUs (AMD EPYC).", "a search with the learned potential PET-MAD, 4 runs (42 atoms): 36 to 48 s each on 16 vCPUs (AMD EPYC).", "rev-vdW-DF2 relaxation of a slab in VASP, with the learned potential PET-MAD choosing the steps, 5 runs (42 atoms): 363 to 671 s each on 16 vCPUs (AMD EPYC, Intel Xeon).", "rev-vdW-DF2 single point on a slab in VASP, with Bader's charges by critic2, 4 runs (42 atoms): 383 to 706 s each on 16 vCPUs (AMD EPYC, Intel Xeon).", "RPBE, BEEF-vdW and r²SCAN+rVV10 single points on a slab in VASP, 4 runs (42 atoms): 1,649 to 3,558 s each on 16 vCPUs (AMD EPYC).", "rev-vdW-DF2 test for spin in VASP, 4 runs (42 atoms): 726 to 4,042 s each on 16 vCPUs (AMD EPYC, Intel Xeon)."]}